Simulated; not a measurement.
{"film": "amorphous In–Zn oxide (In:Zn = 1:5)", "defect": "one added H", "method": "Plane-wave PAW DFT in VASP 6.6.1, with the potentials In_d, Ga_d_GW, Zn, O and H, at 450 eV, in a periodic amorphous cell of about 72 metal atoms, made self-consistent at the one k-point (¼, ¼, ¼). Each run begins with a rough one in PBEsol, which in a charged cell gives a BRMIX warning, as it starts from neutral atoms. Every run is a single point at a structure that r²SCAN relaxed in our DFT code, in a cell that a learned potential had quenched. A defect's structure is a minimum from a search about one site. It needn't be the lowest there, nor its charge the stable one. The cell has one defect for about 100 O, and a uniform background cancels any charge. Its O are matched to the perfect film's by the least movement, which also names any vacant site, and a distance from the defect is from the nearest of that site and its H. The O K edge is the absorption of X-rays by one O's 1s electron, in the dipole approximation, as the mean of three polarisations. The cell is made self-consistent, without spin, with a whole 1s electron or half of one taken from that O and from the cell, in the meta-GGA r²SCAN or LAK. With that density held, the empty levels are found at four special k-points. A line's energy is its level, plus the cost in total energy of the whole hole in the same functional, plus one constant for each method, which puts crystalline ZnO's highest peak at 537.6 eV, the median of seven published spectra, which span 1.1 eV. Lines are Gaussians, 1 eV wide at half height, and there are no vibrations or excitations of a second electron. Everything is for 528 to 548 eV. The edge is where the cross-section first reaches 0.25 Mb, the mean energy is weighted by it, and a peak is a maximum that stands out by 3% of the highest. An initial-state shift is the depth of r²SCAN's 1s level with no hole, less the mean in the perfect cell. For that, the levels of the half of the atoms that lie furthest from the defect are aligned with the perfect cell's. The O is the hydroxyl's, or at a vacancy the one within 4 Å whose level the vacancy changes most, up or down. It's compared with the O at the same site of the perfect film. A film's spectrum would be the mean over all its O. The initial-state shifts aren't corrected for the charged defect's periodic images or background. In, Ga and Zn count as bonded to O within 2.65, 2.35 and 2.5 Å, and to H within 2.45, 2.2 and 2.25, and H to O within 1.3.", "film's_making": "The film is modelled by 6 cubic, periodic and stoichiometric cells of 150 atoms, with no surface and no hydrogen of their own. A learned potential cooled each from a melt, at 30 K/ps from 1,900 to 700 K, at no pressure. Most compositions were cooled more slowly, but those like this one then tend to crystallise. 2 more of this film's cells were dropped for beginning to crystallise. r²SCAN relaxed the cells to zero pressure, though a cube keeps a shear stress of about 1 GPa, and aged them: it put a vacancy (neutral, and +2) or a proton at each O, or a hydride beside each metal atom, relaxed, undid that and relaxed again, and kept any form that was over 0.04 eV lower with no O–O or metal–metal bond. A wider search can still find lower ones. A sputtered or ALD film isn't made so, and its structure may differ.", "known_errors": "At three sites in r²SCAN with a whole hole, a 3×3×3 mesh in place of the four k-points changed the cross-section by 1% on average, and moved the edge and peaks by at most 0.1 eV, though a faint peak can come or go. No larger cell was tried, and no second code has repeated a spectrum.", "lab_check": "Six measured peaks of crystalline β-Ga₂O₃, In₂O₃ and Mg(OH)₂ were compared with our nearest ones. On the scale that we had fixed beforehand, from the highest peaks of ZnO and MgO, r²SCAN's with a whole hole were 1.0 eV off on average, or 30% of the peaks' spacing, which misses our bar of 15%. That matched different peaks of MgO, so after seeing the spectra we set the scale here on ZnO alone. On it the miss is 0.5 eV (15%) with a whole hole in either functional, which is no fresh test. Half a hole does as well on the oxides, but gives no separate first peak in the hydroxide. The heights weren't checked, and we found no measured spectrum of a film like these or of a defect.", "series": "O K edges: added H atoms in amorphous In–Zn oxide (In:Zn = 1:5)", "cell": {"name": "cell 2, site 79", "atoms_with_no_defect": "In12 Zn60 O78", "side_Å": 12.24, "film's_density_g/cm³": 5.92}, "charge": "+1", "hydrogen_is": "a hydroxyl", "atoms_within_4_Å_of_the_defect_or_described_below,_by_their_numbers_in_this_cell,_xyz_in_Å": "H 150: 0.00 0.00 0.00; O 117: 0.18 0.08 1.00; O 85: -0.03 0.14 -1.54; Zn 38: 1.47 1.27 -1.37; Zn 63: 1.89 -0.91 1.23; Zn 42: 0.06 2.05 1.34; Zn 67: -1.08 -1.20 1.93; Zn 56: -1.63 1.21 -1.49; Zn 27: 0.16 -2.72 -0.46; O 82: -1.55 -2.29 0.29; O 109: -0.84 2.68 -0.34; O 79: 2.81 0.55 -0.11; O 142: 2.10 -2.34 -0.04; Zn 47: -0.17 -1.16 -3.01; Zn 23: -3.25 -1.21 0.11; O 125: -3.28 0.18 -1.16; O 73: 0.60 -1.90 2.90; O 97: -2.91 -0.60 1.91; Zn 59: 3.12 -1.12 -1.28; O 113: -1.39 2.04 2.63; O 81: 2.18 -1.11 -2.96; O 72: 0.19 -3.04 -2.38; O 136: 1.72 2.69 2.26; Zn 31: -3.20 1.32 1.99", "O": "atom 117", "is": "a hydroxyl's O", "neighbours_(and_how_many_O_each_metal_has)": "Zn at 2.00 Å (5 O), Zn at 2.00 Å (4 O), Zn at 2.02 Å (4 O); H at 1.022 Å", "from_the_defect_Å": 1.02, "in_the_perfect_film": "Zn at 1.89 Å (4 O), Zn at 1.92 Å (4 O), Zn at 1.95 Å (4 O), Zn at 2.39 Å (5 O)", "moved_from_there_Å": 0.84, "initial-state_shift_in_r²SCAN_eV": 0.71, "of_which_the_change_from_the_perfect_film_eV": 0.86, "absorption_in_the_perfect_film": {"cross-section_in_Mb_at_every_0.5_eV_from_528_eV": {"r²SCAN, whole hole": "0.00 0.00 0.00 0.00 0.00 0.02 0.07 0.17 0.33 0.54 0.72 0.78 0.78 0.75 0.68 0.67 0.75 0.91 1.04 1.06 0.95 0.79 0.67 0.54 0.48 0.46 0.40 0.35 0.35 0.38 0.36 0.33 0.34 0.34 0.31 0.30 0.32 0.35 0.36 0.37 0.39", "r²SCAN, half a hole": "0.00 0.00 0.00 0.00 0.02 0.06 0.13 0.23 0.38 0.56 0.72 0.74 0.75 0.72 0.67 0.68 0.81 1.04 1.21 1.25 1.15 1.03 0.86 0.73 0.68 0.60 0.50 0.46 0.49 0.47 0.42 0.42 0.42 0.38 0.35 0.36 0.38 0.38 0.39 0.42 0.44", "LAK, whole hole": "0.00 0.00 0.00 0.00 0.00 0.02 0.08 0.19 0.36 0.57 0.71 0.75 0.75 0.72 0.66 0.66 0.74 0.89 1.01 1.01 0.91 0.76 0.64 0.52 0.46 0.44 0.39 0.34 0.33 0.36 0.34 0.32 0.33 0.33 0.30 0.29 0.31 0.34 0.35 0.36 0.38"}, "peaks_in_eV_(and_Mb)": {"r²SCAN, whole hole": "533.7 (0.78), 537.3 (1.06), 542.6 (0.38)", "r²SCAN, half a hole": "534.0 (0.75), 537.4 (1.26)", "LAK, whole hole": "533.9 (0.75), 537.3 (1.02)"}, "edge_eV": {"r²SCAN, whole hole": 531.79, "r²SCAN, half a hole": 531.57, "LAK, whole hole": 531.71}, "mean_energy_eV": {"r²SCAN, whole hole": 538.48, "r²SCAN, half a hole": 538.65, "LAK, whole hole": 538.41}}, "absorption_with_the_defect": {"cross-section_in_Mb_at_every_0.5_eV_from_528_eV": {"r²SCAN, whole hole": "0.00 0.00 0.00 0.00 0.00 0.00 0.00 0.00 0.01 0.05 0.11 0.20 0.33 0.50 0.63 0.68 0.73 0.77 0.79 0.89 1.03 1.12 1.17 1.28 1.42 1.39 1.14 0.82 0.62 0.49 0.42 0.40 0.40 0.37 0.37 0.38 0.37 0.36 0.32 0.28 0.27", "r²SCAN, half a hole": "0.00 0.00 0.00 0.00 0.00 0.00 0.00 0.02 0.04 0.09 0.14 0.21 0.34 0.47 0.52 0.58 0.62 0.63 0.69 0.85 0.98 0.97 0.87 0.86 1.04 1.32 1.63 1.66 1.35 0.94 0.71 0.63 0.55 0.52 0.53 0.52 0.51 0.45 0.37 0.33 0.33", "LAK, whole hole": "0.00 0.00 0.00 0.00 0.00 0.00 0.00 0.00 0.01 0.04 0.10 0.19 0.31 0.48 0.60 0.66 0.71 0.75 0.79 0.87 0.99 1.10 1.19 1.31 1.38 1.32 1.11 0.82 0.61 0.49 0.42 0.39 0.39 0.36 0.36 0.37 0.37 0.36 0.33 0.28 0.27"}, "peaks_in_eV_(and_Mb)": {"r²SCAN, whole hole": "540.1 (1.44)", "r²SCAN, half a hole": "538.2 (1.00), 541.3 (1.70)", "LAK, whole hole": "540.0 (1.38)"}, "edge_eV": {"r²SCAN, whole hole": 533.72, "r²SCAN, half a hole": 533.67, "LAK, whole hole": 533.78}, "mean_energy_eV": {"r²SCAN, whole hole": 539.81, "r²SCAN, half a hole": 540.44, "LAK, whole hole": 539.84}}, "change_from_the_perfect_film_eV": {"edge": {"r²SCAN, whole hole": 1.93, "r²SCAN, half a hole": 2.1, "LAK, whole hole": 2.07}, "mean energy": {"r²SCAN, whole hole": 1.34, "r²SCAN, half a hole": 1.79, "LAK, whole hole": 1.43}}, "run_times": ["r²SCAN ground state, with core levels and field gradients, in VASP, 2 runs (150 to 151 atoms): 456 to 463 s each on 16 vCPUs (Intel Xeon).", "r²SCAN single point with a core hole, and its absorption at that density, in VASP, 2 runs (150 to 151 atoms): 1,397 to 1,475 s each on 16 vCPUs (AMD EPYC).", "r²SCAN single point with half a core hole, and its absorption at that density, in VASP, 2 runs (150 to 151 atoms): 1,205 to 1,556 s each on 16 vCPUs (AMD EPYC).", "LAK single point with a core hole, and its absorption at that density, in VASP, 2 runs (150 to 151 atoms): 1,131 to 3,344 s each on 16 vCPUs (AMD EPYC).", "LAK ground state, with core levels and field gradients, in VASP, 2 runs (150 to 151 atoms): 418 to 426 s each on 16 vCPUs (Intel Xeon)."]}